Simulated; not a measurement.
{"formula": "CsNa3Tl2I6", "space_group": "C2/m", "property": "orbital make-up of the electronic states", "method": {"name": "r²SCAN+rVV10, with Löwdin's projections of the states", "program": "our DFT code", "known_error": "In our tests on 61 crystals, our DFT code and VASP agreed within 0.05 eV on a centre and 1 point on a share nine times in ten, but another choice of orbitals often changes a share by 10 to 60% of itself, and typically moves a centre by 0.1 eV, or by 0.3 for an early metal's d and 0.7 for a metal's p."}, "notes": ["Our DFT code projects the states on free atoms' orbitals, made orthogonal by Löwdin's method, and our own script averages over energy, so counts and shares are approximate.", "A shell's centre is the mean energy of the middle 80% of its filled states, over all its element's atoms, and its marks are the means around their 10% and 90% points. Its count includes its share of the bonds, so a formally empty shell has one too.", "Energies are from the valence-band top, and states are counted down to −17 eV. A shell may have gaps between its marks, so its centre is a mean and needn't be a level. Weight in a distant band can pull a mark far out, and the centre too.", "The shares of the highest filled and the lowest empty state are means over any states that are degenerate with them. Those within 0.3 eV can differ, since a flatter band nearby can outweigh that state.", "The rest of the states lies in shells that aren't named, such as most elements' outer s, or in no orbital, as between the atoms. Most metals' empty p shells aren't projected on, so their neighbours' counts and shares take in part of that weight.", "The empty d shell of Cs isn't projected on, so the other atoms' shares take in part of that weight.", "These states are calculated without spin–orbit coupling, which would split Cs 5p, I 5p and Tl 6p.", "The remaining notes are on the crystal's structure and ground state.", "Without spin–orbit coupling, the gap in r²SCAN+rVV10 of a halide of Tl or Pb is typically about 10% too narrow.", "With spin–orbit coupling a gap in r²SCAN+rVV10 is usually too narrow, so it needn't be nearer the real one than the gap without."], "values": {"filled_shells": {"Cs 5p": {"electrons_per_atom": 6.0, "centre_eV": -7.6, "lower_mark_eV": -7.7, "upper_mark_eV": -7.5}, "Tl 6s": {"electrons_per_atom": 2.0, "centre_eV": -4.07, "lower_mark_eV": -4.7, "upper_mark_eV": -0.5}, "Tl 6p": {"electrons_per_atom": 0.9, "centre_eV": null, "lower_mark_eV": null, "upper_mark_eV": -1.1}, "I 5p": {"electrons_per_atom": 5.6, "centre_eV": -1.36, "lower_mark_eV": -2.3, "upper_mark_eV": -0.6}}, "shares_within_0.3_eV_of_the_valence_band_top_percent": {"I 5p": 79, "Tl 6s": 19, "Tl 6p": 1, "the rest": 2}, "shares_within_0.3_eV_of_the_conduction_band_bottom_percent": {"Tl 6p": 68, "I 5p": 13, "the rest": 20}, "shares_of_the_highest_filled_state_percent": {"I 5p": 79, "Tl 6s": 20, "the rest": 1}, "shares_of_the_lowest_empty_state_percent": {"Tl 6p": 72, "I 5p": 12, "the rest": 16}}, "structure": {"cell": {"a": 21.261, "b": 4.704, "c": 9.835, "beta": 106.79}, "sites": [["Cs", "2a", 0, 0, 0], ["Na", "2c", 0, 0, 0.5], ["Na", "4i", 0.3334, 0, 0.1723], ["Tl", "4i", 0.3325, 0, 0.6692], ["I", "4i", 0.1641, 0, 0.5914], ["I", "4i", 0.1789, 0, 0.0698], ["I", "4i", 0.4911, 0, 0.2819]], "relaxed_in": "r²SCAN+rVV10", "starting_structure": "a calculated one from the Alexandria database"}, "ground_state": {"method": "r²SCAN+rVV10", "program": "our DFT code", "energy_above_hull_meV_per_atom": 36, "magnetic_order": "none"}, "notes_on_the_results": {"notes": ["Part of Tl 6p lies far down, among the s bands, which pull its lower mark down to −11.6 eV, and can pull its centre too, which comes out at −3.12 eV, so neither is given as a value.", "The highest energy at which Cs 5p holds most of the states is −7.46 eV, and the next band begins 2.60 eV above that."]}, "run_times": {"this_property": ["Our DFT code, r²SCAN+rVV10 single point with density of states (12 atoms, 108 k-points, 864-point k-mesh for the density of states): 2.1 min on 16 vCPUs (Intel Xeon)."]}}